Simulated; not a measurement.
{"formula": "Ba3Al2Sn4", "space_group": "C2/m", "property": "band gap", "method": {"name": "HSE06, without phonons or spin–orbit coupling, but for the values that name the coupling", "program": "dft", "known_error": "In our tests HSE06 closed several narrow gaps, of up to 0.3 eV, and an optical one of 0.75 eV. A zero can also be false where the real crystal has a lower symmetry."}, "caution": "The crystal's structure or ground state is in some doubt; see the notes after the results.", "structure": {"cell": {"a": 13.704, "b": 4.664, "c": 9.714, "beta": 109.55}, "sites": [["Ba", "2a", 0, 0, 0], ["Ba", "4i", 0.3913, 0, 0.3208], ["Al", "4i", 0.2929, 0, 0.6541], ["Sn", "4i", 0.1143, 0, 0.3932], ["Sn", "4i", 0.2917, 0, 0.9439]], "relaxed_in": "r²SCAN", "starting_structure": "a calculated one from the Open Quantum Materials Database"}, "values": {"band_gap_eV": 0.0, "band_gap_with_spin_orbit_eV": 0.0}, "ground_state": {"method": "r²SCAN", "program": "dft", "energy_above_hull_meV_per_atom": 0, "band_gap_eV": 0.0, "band_gap_with_spin_orbit_eV": 0.0, "magnetic_order": "none"}, "notes_on_the_results": {"notes": ["The valence and conduction bands overlap, by at least 0.17 eV.", "When HSE06 is made self-consistent with spin–orbit coupling, any gap is still under 0.05 eV.", "The remaining notes are on the crystal's structure and ground state.", "The ground state's bands, in r²SCAN, touch or overlap only slightly, and that functional can close a real gap."]}, "run_times": {"this_property": ["HSE06 single point with band energies (9 atoms, 60 k-points, bands at 9 k-points): 23 s on 16 vCPUs (AMD EPYC).", "HSE06+SOC single point with band energies (9 atoms, 60 k-points, bands at 3 k-points): 2.1 min on 32 vCPUs (AMD EPYC).", "Together these used 72 vCPU-minutes."]}}